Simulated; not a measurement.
{"formula": "ZnFe2O4", "space_group": "Fd-3m", "property": "the electronic and static permittivities, Born charges and optical vibrations at Γ", "method": {"name": "the dielectric response, starting from the crystal as relaxed in r²SCAN", "program": "our DFT code", "run_in": "r²SCAN, with HSE06's ε∞", "as_run": ["Our DFT code calculated the vibrations at Γ and the Born charges in r²SCAN, from the forces and the Berry phases with atoms moved, for the relaxed crystal, in its magnetic order and averaged over that order's domains. Perturbation theory here doesn't take that functional with spin, so the electronic permittivity is HSE06's, on the same structure. In our tests HSE06's electronic permittivity was 5% below the measured one in MnO, and 7 to 25% below PBEsol+U's in four oxides."], "by_quantity": ["birefringence: HSE06, on the structure from r²SCAN, of the electrons alone, at long wavelengths; in size", "electronic permittivity: HSE06, on the structure from r²SCAN", "refractive index: HSE06, on the structure from r²SCAN, of the electrons alone, at long wavelengths"], "in_general": "Perturbation theory gives the electronic permittivity and, except in most magnets, the Born charges. Where it can't take the ground state's functional, another stands in. Harmonic vibrations give the ions' part. Against measurements, r²SCAN's electronic permittivity was typically 5% off (HSE06's 2%), at worst 31% high or 66% low, and the top frequency 3%. Across 120 crystals, r²SCAN's static permittivity was typically 4% off below 20, and 21% above. Our DFT code gives the electrons' response and force constants. A repeat uses VASP. Our own scripts take slopes where runs give only forces or Berry phases, impose symmetry and sum rules, find the modes, and apply Gonze and Lee's formulas."}, "notes": ["Our DFT code calculated the vibrations at Γ and the Born charges in r²SCAN, from the forces and the Berry phases with atoms moved, for the relaxed crystal, in its magnetic order and averaged over that order's domains. Perturbation theory here doesn't take that functional with spin, so the electronic permittivity is HSE06's, on the same structure. In our tests HSE06's electronic permittivity was 5% below the measured one in MnO, and 7 to 25% below PBEsol+U's in four oxides."], "structure": {"origin_choice": 2, "cell": {"a": 8.423}, "sites": [["Zn", "8a", 0.125, 0.125, 0.125], ["Fe", "16d", 0.5, 0.5, 0.5], ["O", "32e", 0.2603, 0.2603, 0.2603]], "relaxed_in": "r²SCAN", "starting_structure": "a measured one from the Crystallography Open Database"}, "values": {"electronic_permittivity": "4.78 (in HSE06, on the structure from r²SCAN)", "static_permittivity": 19.8, "refractive_index": "2.187 (in HSE06, on the structure from r²SCAN)", "birefringence": "0 (in HSE06, on the structure from r²SCAN)", "lowest_optical_vibration_at_Γ_in_cm⁻¹": "105 (in r²SCAN)", "highest_vibration_at_Γ_without_the_longitudinal_shift_in_cm⁻¹": "651 (in r²SCAN)", "highest_vibration_at_Γ_with_the_longitudinal_shift_in_cm⁻¹": 656}, "notes_on_the_results": {"notes": ["Electronic permittivity ε∞, with the ions held: 4.78. Well below the gap and above the vibrations, the mean gives a refractive index of 2.187.", "Born charges in e, as means over directions: Zn +2.48, Fe +3.83 (principal values +3.10, +3.10 and +5.27), O −2.53.", "Static permittivity, with the ions free and the cell held: 19.8. Of the 15.0 that the ions add to the mean, 11.4 comes from the vibration at 299 cm⁻¹ (kinetic energy 46% O, 40% Fe and 14% Zn) and 3.11 from that at 336 cm⁻¹ (59% Fe and 33% O). The polar vibrations' mean frequency, weighted by what each adds and taken over inverse squares, is 309 cm⁻¹.", "Optical vibrations at Γ, without the longitudinal shift, in cm⁻¹: 105 (×3), 158* (×3), 174 (×3), 196 (×2), 299* (×3), 307 (×3), 336* (×3), 344 (×2), 345 (×3), 398, 428 (×3), 475 (×2), 508* (×3), 558 (×3), 629, 651. Those marked * are infrared-active. The lowest one's kinetic energy is 96% Fe, and the highest one's 100% O. With the field that a long polar wave brings, the highest frequency in any direction is 656 cm⁻¹, and that vibration's kinetic energy is 73% O and 23% Fe.", "For comparison, the crystal was relaxed again and calculated wholly in PBEsol, with a U of 3.5 eV on Fe. Its volume there is 0.4% larger. That gives a mean electronic permittivity of 6.46 and a static one of 18.7, with the lowest vibration at 111 cm⁻¹."]}, "run_times": {"this_calculation": ["Our DFT code, r²SCAN finite-difference Γ-point phonons with their ground state (28 atoms, 72 k-points, spin-polarised): 13 min on 16 vCPUs (Intel Xeon).", "Our DFT code, r²SCAN single point with Berry-phase polarisation, 12 runs (28 atoms, 245 k-points, spin-polarised): 5.2 to 13 min each on 16 vCPUs, summing to 1.7 h.", "Our DFT code, HSE06 single point (28 atoms, 36 k-points, spin-polarised): 4.8 min on 16 vCPUs (AMD EPYC).", "Our DFT code, HSE06 DFPT permittivity and Born charges with their ground state (28 atoms, 36 k-points, spin-polarised): 17 min on 32 vCPUs (AMD EPYC).", "Our DFT code, PBEsol+U single point, 2 runs (28 atoms, spin-polarised): 41 s (36 k-points) and 73 s (150 k-points) on 4 vCPUs (AMD EPYC).", "Our DFT code, PBEsol+U relaxation (28 atoms, 36 k-points, spin-polarised, 4 steps): 58 s on 16 vCPUs (Intel Xeon).", "Our DFT code, PBEsol+U single point with band energies, 2 runs (28 atoms, 150 k-points, spin-polarised): 29 s (bands at 14 k-points) and 80 s (bands at 65 k-points) on 16 vCPUs.", "Our DFT code, PBEsol+U DFPT Γ-point phonons, permittivity and Born charges with their ground state (28 atoms, 64 k-points, 64-point k-mesh for the field's response in a reduced basis, spin-polarised): 25 min on 16 vCPUs (AMD EPYC).", "Together these used 49 vCPU-hours."]}}